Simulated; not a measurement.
{"formula": "Sr4MgAg3", "space_group": "Pmm2", "property": "relaxed structure and formation energy", "method": {"name": "r²SCAN", "program": "dft", "known_error": "On alloys and other crystals with few anions or none in our tests, it missed measured formation enthalpies by 0.05 eV per atom and volumes by 1.5% on average. Its competing phases and elements may have used any of our builds. Put on one zero, their energies agreed within 0.13 meV per atom in nine of ten, but about one magnetic run in fifty ended in another state."}, "notes": ["A learned potential took the relaxation's first steps, and DFT finished it. No distortion of lower symmetry was looked for, except any that an order of spins or orbitals brings, so the crystal may be unstable against one.", "The hull is built from a list of measured and predicted phases of these elements, in the same method. Most of those were relaxed by a learned potential and then loosely by DFT, which in a few left the potential's cell as it was.", "In our tests the cohesive energies of 22 transition metals missed by 0.4 eV per atom on average, and a compound carries its elements' errors in proportion.", "The states at the Fermi level are averaged over about 0.1 eV.", "A label such as Sr1 counts that element's sites, in the structure's order.", "The formation energy is relative to fcc Sr (ferromagnetic in r²SCAN, unlike the real metal; the moments lower that metal by about 8 meV per Sr atom), hcp Mg and fcc Ag.", "Our list of phases has no other structure of this formula, so none was compared."], "structure": {"cell": {"a": 4.567, "b": 4.775, "c": 12.268}, "sites": [["Sr", "1a", 0, 0, 0], ["Sr", "1b", 0, 0.5, 0.2683], ["Sr", "1c", 0.5, 0, 0.4773], ["Sr", "1d", 0.5, 0.5, 0.7812], ["Mg", "1a", 0, 0, 0.6904], ["Ag", "1b", 0, 0.5, 0.564], ["Ag", "1c", 0.5, 0, 0.199], ["Ag", "1d", 0.5, 0.5, 0.0675]], "relaxed_in": "r²SCAN", "before_relaxation": {"source": "a calculated one from the Alexandria database", "space_group": "Pmm2", "cell": {"a": 4.542, "b": 4.801, "c": 12.362}, "sites": [["Sr", "1a", 0, 0, 0], ["Sr", "1b", 0, 0.5, 0.2702], ["Sr", "1c", 0.5, 0, 0.4795], ["Sr", "1d", 0.5, 0.5, 0.7828], ["Mg", "1a", 0, 0, 0.6937], ["Ag", "1b", 0, 0.5, 0.5657], ["Ag", "1c", 0.5, 0, 0.2028], ["Ag", "1d", 0.5, 0.5, 0.0658]]}}, "values": {"formation_energy_eV_per_atom": -0.213, "energy_above_hull_meV_per_atom": 26, "cohesive_energy_eV_per_atom": 2.4, "band_gap_eV": 0.0, "states_at_fermi_level_per_eV_per_atom": 0.59, "unenhanced_sommerfeld_coefficient_mJ_per_K2_per_mol_of_atoms": 1.39, "density_g_per_cm3": 4.33, "volume_Å3_per_atom": 33.44, "magnetic_order": "none", "dimensions_of_bonding": 3, "is_polar": true, "nearest_neighbours_Å": {"Mg–Ag": 2.85, "Ag–Ag": 2.88, "Sr–Ag": 3.34, "Sr–Mg": 3.47}, "neighbours": {"Sr1": "6 Ag (2 at 3.34 and 4 at 3.41 Å), 1 Mg at 3.80 Å and 6 Sr (2 at 4.07 and 4 at 4.26 Å)", "Sr2": "7 Ag (2 at 3.36, 4 at 3.41 and 1 at 3.63 Å) and 6 Sr (2 at 4.07 and 4 at 4.18 Å)", "Sr3": "5 Ag (1 at 3.41 and 4 at 3.47 Å), 2 Mg at 3.47 Å and 4 Sr at 4.18 Å", "Sr4": "4 Mg at 3.49 Å, 3 Ag at 3.51 Å and 4 Sr at 4.26 Å", "Mg": "2 Ag at 2.85 Å (114° apart) and 7 Sr (2 at 3.47, 4 at 3.49 and 1 at 3.80 Å)", "Ag1": "2 Mg at 2.85 Å (114° apart) and 7 Sr (4 at 3.47, 2 at 3.51 and 1 at 3.63 Å)", "Ag2 and Ag3": "2 Ag at 2.88 Å (112° apart) and 7 Sr at 3.34 to 3.51 Å"}, "lowest_mixture_of_other_formulas": [{"formula": "SrAg", "space_group": "Pnma", "share_of_atoms": 0.5, "formation_energy_eV_per_atom": -0.289, "structure_is_from": "the Materials Project"}, {"formula": "Sr3Ag2", "space_group": "R-3", "share_of_atoms": 0.312, "formation_energy_eV_per_atom": -0.236, "structure_is_from": "the Materials Project"}, {"formula": "SrMg2", "space_group": "P6_3/mmc", "share_of_atoms": 0.188, "formation_energy_eV_per_atom": -0.111, "structure_is_from": "the Materials Project"}], "energy_above_that_mixture_meV_per_atom": 26}, "notes_on_the_results": {"notes": ["The relaxed crystal is itself among the listed phases, one from Alexandria.", "No lower state came from starting with parallel spins. The first, coarse run had moments, which died in the relaxation."]}, "run_times": {"relaxation_and_ground_state": ["The learned potential PET-MAD, first guess at the structure, which DFT may not use (8 atoms): 18 s on 4 vCPUs (AMD EPYC).", "r²SCAN single point, 5 runs (8 atoms): from 14 s (120 k-points, light settings) to 62 s (120 k-points, spin-polarised, light settings) on 4 vCPUs (AMD EPYC), summing to 2.8 min.", "r²SCAN relaxation, 3 runs (8 atoms, 5 steps): from 20 s (336 k-points) to 70 s (168 k-points, spin-polarised) on 16 vCPUs (AMD EPYC), summing to 2.4 min.", "r²SCAN single point with band energies (8 atoms, 160 k-points, bands at 177 k-points): 13 s on 16 vCPUs (AMD EPYC).", "Together these used 55 vCPU-minutes."]}}